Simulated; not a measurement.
{"material": "amorphous Ga₀.₉Sr₀.₁O₁.₄₅ on 4H-SiC", "family": "amorphous insulators on GaN and silicon carbide", "design": {"channel": "4H-SiC", "host": "Ga", "guest": "Sr", "share": 0.1, "nitrogen": 0}, "what": "one cell of amorphous Ga₀.₉Sr₀.₁O₁.₄₅", "formula": "Ga44Sr5O71", "method": "Quenched from the melt with the learned potential PET-MAD, which also gave the vibrations, and relaxed with its cell in r²SCAN (our DFT code). The gap with vibrations is from one snapshot, so its difference from the gap at rest is noisy. A gap is at Γ. It passes over one filled level for every 20 anions, and up to as many empty ones that are spread over fewer than ten atoms. The optical permittivity is from r²SCAN in VASP.", "check_against_measurements": {"summary": "Barriers for holes were compared with 18 photoemission values from three groups, mostly of simple oxides on GaN. A change of insulator within one group's values was 0.63 eV off, against 1.03 eV for predicting no change, but among the metal oxides alone it was hardly better than predicting no change. Barriers for electrons failed the same check (1.6 eV off, no better than no change), and oxynitrides, the interface's own dipole and the other properties are unchecked.", "properties": {"barrier for holes": {"bar": "missed, with an error in a change of 0.63 eV, where 0.5 was allowed and predicting no change gives 1.03", "least_change_taken_as_resolved": "0.65 eV"}}, "failed": {"barrier for electrons": "an error in a change of 1.63 eV, against a bar of 0.50 and 1.60 for predicting no change"}}, "known_limit": "Against 12 measured cases on GaN and SiC, ten of this method's conduction edges were within about 0.8 eV, as often high as low. MgO's was about 3 eV too low, and that of an oxide of Al and Ti 1.5 eV too high. So a change in the barrier for electrons between insulators was no better than predicting none.", "caveats": ["By our own rule, a cell is partly crystallised if its cations' strongest Bragg peak is over half a perfect crystal's. Glassy ones have 0.15 to 0.4 of it, and some lie between.", "The hybrid's gaps of these glasses can miss those of real films by about 2 eV either way. Silica's is 9.9 eV against a measured 8.9 (Afanas'ev and Stesmans, 2000), and MgO's barriers on GaN are 2.3 eV for holes and 0.1 for electrons, against a measured 1.2 and 2.8 (Supardan and colleagues, 2019)."], "quench_ps": 13.8, "partly_crystallised": false, "density_g_cm3": 4.607, "optical_permittivity_zz": 3.127, "gap_ev": {"r2scan": 2.751, "hse06": 3.878, "dielectric_dependent_pbe0": 5.295, "dielectric_dependent_pbe0_with_vibrations": 5.059}, "cations": {"Ga": {"anions_around": 4.386, "median_bond_angstrom": 1.885}, "Sr": {"anions_around": 6.6, "median_bond_angstrom": 2.605}}, "largest_force_left_ev_angstrom": 0.064, "structure_from_learned_potential": {"lattice_angstrom": [[11.888, 0.0, 0.0], [0.0, 11.888, 0.0], [0.0, 0.0, 11.888]], "sites_fractional": [["O", 0.4367, 0.2968, 0.7671], ["Ga", 0.2858, 0.7365, 0.2619], ["O", 0.4006, 0.8679, 0.791], ["O", 0.911, 0.5744, 0.5109], ["Ga", 0.8257, 0.6143, 0.2143], ["O", 0.1836, 0.9551, 0.5274], ["Ga", 0.8339, 0.9845, 0.9092], ["Sr", 0.5352, 0.7245, 0.6798], ["O", 0.7975, 0.9491, 0.0617], ["Ga", 0.5333, 0.246, 0.6521], ["O", 0.5459, 0.7979, 0.2968], ["O", 0.045, 0.4563, 0.0588], ["O", 0.3879, 0.6241, 0.2898], ["Sr", 0.5406, 0.1815, 0.3112], ["O", 0.8545, 0.8314, 0.862], ["O", 0.9542, 0.0852, 0.479], ["O", 0.3917, 0.3231, 0.2438], ["O", 0.7587, 0.7532, 0.2161], ["Ga", 0.7355, 0.3998, 0.6912], ["Ga", 0.0185, 0.199, 0.8214], ["O", 0.0472, 0.8346, 0.0025], ["O", 0.6631, 0.6971, 0.4467], ["O", 0.8783, 0.4616, 0.7071], ["O", 0.1039, 0.6422, 0.9209], ["O", 0.3833, 0.058, 0.4082], ["Ga", 0.0906, 0.5517, 0.1755], ["Ga", 0.6684, 0.4596, 0.257], ["O", 0.1851, 0.7262, 0.388], ["Ga", 0.1601, 0.5779, 0.4267], ["Ga", 0.9953, 0.5537, 0.6479], ["O", 0.3228, 0.1182, 0.6483], ["Ga", 0.2664, 0.0873, 0.5031], ["O", 0.7588, 0.1165, 0.301], ["Ga", 0.8008, 0.5739, 0.7914], ["Ga", 0.8217, 0.2473, 0.2602], ["O", 0.945, 0.9215, 0.6515], ["O", 0.6926, 0.4702, 0.8254], ["Ga", 0.2893, 0.2463, 0.7332], ["O", 0.5531, 0.0277, 0.1737], ["Ga", 0.6364, 0.9821, 0.595], ["O", 0.8011, 0.5131, 0.3332], ["O", 0.9951, 0.1838, 0.6689], ["O", 0.5041, 0.3037, 0.515], ["Ga", 0.4558, 0.7994, 0.9266], ["O", 0.3925, 0.7955, 0.4533], ["Ga", 0.1044, 0.965, 0.9341], ["O", 0.5422, 0.4855, 0.3409], ["Ga", 0.0965, 0.899, 0.6546], ["O", 0.0427, 0.3784, 0.5194], ["Ga", 0.5389, 0.4531, 0.4972], ["Ga", 0.4771, 0.8903, 0.1891], ["O", 0.9728, 0.3198, 0.9096], ["O", 0.6643, 0.0073, 0.9052], ["O", 0.7515, 0.6652, 0.6745], ["O", 0.9067, 0.3016, 0.3801], ["Ga", 0.2562, 0.1499, 0.9687], ["Ga", 0.3615, 0.4692, 0.2886], ["O", 0.5598, 0.0968, 0.7057], ["O", 0.3022, 0.7677, 0.9476], ["O", 0.2711, 0.4639, 0.421], ["O", 0.8196, 0.0893, 0.7861], ["O", 0.8337, 0.8917, 0.3758], ["Ga", 0.4995, 0.6721, 0.3955], ["Ga", 0.2488, 0.8106, 0.5032], ["O", 0.7549, 0.0775, 0.5579], ["O", 0.6199, 0.2309, 0.9287], ["O", 0.1626, 0.2395, 0.0866], ["Ga", 0.6968, 0.8213, 0.3497], ["Sr", 0.7515, 0.3683, 0.0043], ["O", 0.0889, 0.4855, 0.7679], ["Ga", 0.0074, 0.2264, 0.4961], ["Ga", 0.7582, 0.603, 0.5245], ["Ga", 0.2269, 0.5267, 0.7037], ["O", 0.8933, 0.2656, 0.1261], ["O", 0.964, 0.6986, 0.724], ["O", 0.0576, 0.517, 0.3277], ["O", 0.6836, 0.3139, 0.2203], ["Sr", 0.7013, 0.7189, 0.0113], ["O", 0.2125, 0.0171, 0.0218], ["O", 0.1918, 0.7743, 0.6398], ["Ga", 0.0242, 0.2994, 0.0604], ["Ga", 0.9782, 0.7313, 0.8839], ["O", 0.1519, 0.8977, 0.8009], ["Ga", 0.6747, 0.1375, 0.8129], ["Ga", 0.8882, 0.071, 0.6404], ["O", 0.8876, 0.5949, 0.9181], ["O", 0.48, 0.9362, 0.6052], ["O", 0.714, 0.537, 0.1278], ["Ga", 0.8367, 0.8077, 0.7008], ["O", 0.1802, 0.2082, 0.8375], ["O", 0.1789, 0.685, 0.1623], ["O", 0.1744, 0.2091, 0.4736], ["O", 0.26, 0.3768, 0.6511], ["O", 0.7002, 0.8723, 0.676], ["O", 0.4743, 0.5877, 0.528], ["O", 0.686, 0.4653, 0.5559], ["O", 0.3601, 0.2666, 0.0077], ["Ga", 0.4194, 0.0154, 0.7352], ["Ga", 0.9364, 0.4529, 0.4084], ["Ga", 0.1988, 0.3592, 0.5096], ["Ga", 0.4709, 0.2287, 0.907], ["O", 0.3228, 0.6309, 0.7523], ["O", 0.5387, 0.854, 0.0482], ["O", 0.9625, 0.6504, 0.1639], ["O", 0.2398, 0.4696, 0.1775], ["O", 0.3299, 0.8695, 0.2109], ["O", 0.617, 0.9541, 0.4338], ["O", 0.3893, 0.0986, 0.8712], ["Ga", 0.2674, 0.7748, 0.7857], ["Ga", 0.8159, 0.0381, 0.4167], ["O", 0.6824, 0.2609, 0.6972], ["O", 0.9877, 0.0631, 0.9079], ["Ga", 0.4641, 0.9335, 0.4488], ["Ga", 0.0264, 0.4966, 0.9091], ["Ga", 0.1742, 0.7374, 0.0213], ["Ga", 0.2831, 0.3272, 0.1325], ["Sr", 0.9328, 0.8606, 0.1932], ["Ga", 0.6438, 0.9875, 0.0561], ["O", 0.559, 0.7028, 0.8768], ["O", 0.1376, 0.5692, 0.5772]]}, "structure_after_r2scan": {"lattice_angstrom": [[11.653, 0.147, 0.105], [0.147, 11.896, 0.069], [0.105, 0.069, 12.072]], "sites_fractional": [["O", 0.4357, 0.2985, 0.7641], ["Ga", 0.2816, 0.7376, 0.2589], ["O", 0.401, 0.8692, 0.7926], ["O", 0.9087, 0.5749, 0.5106], ["Ga", 0.823, 0.6137, 0.2172], ["O", 0.1841, 0.9558, 0.5307], ["Ga", 0.8339, 0.9829, 0.9083], ["Sr", 0.5331, 0.7227, 0.681], ["O", 0.7968, 0.9424, 0.0591], ["Ga", 0.5348, 0.2455, 0.6502], ["O", 0.5422, 0.8042, 0.3006], ["O", 0.0507, 0.4549, 0.0549], ["O", 0.3876, 0.6254, 0.2903], ["Sr", 0.5439, 0.1785, 0.3128], ["O", 0.8538, 0.8317, 0.859], ["O", 0.9591, 0.0865, 0.4825], ["O", 0.3969, 0.3213, 0.2395], ["O", 0.7579, 0.755, 0.2209], ["Ga", 0.7327, 0.4005, 0.6936], ["Ga", 0.0149, 0.2, 0.8208], ["O", 0.045, 0.8344, 0.0003], ["O", 0.6589, 0.699, 0.449], ["O", 0.8773, 0.4612, 0.7073], ["O", 0.1057, 0.6413, 0.9193], ["O", 0.3839, 0.0584, 0.4093], ["Ga", 0.0919, 0.5488, 0.1735], ["Ga", 0.668, 0.4568, 0.2586], ["O", 0.1835, 0.7282, 0.3884], ["Ga", 0.1595, 0.579, 0.4248], ["Ga", 0.9939, 0.5519, 0.646], ["O", 0.3187, 0.119, 0.6508], ["Ga", 0.2667, 0.0873, 0.5074], ["O", 0.7682, 0.1137, 0.3031], ["Ga", 0.7956, 0.5721, 0.7929], ["Ga", 0.8277, 0.2456, 0.2615], ["O", 0.9438, 0.9211, 0.6505], ["O", 0.688, 0.4678, 0.8269], ["Ga", 0.2868, 0.2488, 0.7328], ["O", 0.551, 0.0284, 0.1743], ["Ga", 0.6357, 0.9825, 0.5943], ["O", 0.7992, 0.5113, 0.3337], ["O", 0.995, 0.1854, 0.67], ["O", 0.5034, 0.3019, 0.5152], ["Ga", 0.4581, 0.8016, 0.9274], ["O", 0.3943, 0.7953, 0.4606], ["Ga", 0.1051, 0.9639, 0.9339], ["O", 0.5381, 0.4785, 0.3429], ["Ga", 0.0973, 0.8981, 0.6568], ["O", 0.0401, 0.381, 0.5203], ["Ga", 0.5349, 0.4514, 0.4978], ["Ga", 0.4726, 0.8933, 0.1909], ["O", 0.9692, 0.3212, 0.9103], ["O", 0.6628, 0.0104, 0.9074], ["O", 0.7479, 0.6637, 0.6761], ["O", 0.9122, 0.3019, 0.3781], ["Ga", 0.2568, 0.1514, 0.9682], ["Ga", 0.3667, 0.4675, 0.2872], ["O", 0.5605, 0.0965, 0.7056], ["O", 0.3039, 0.7629, 0.9463], ["O", 0.2727, 0.4623, 0.4177], ["O", 0.8205, 0.0847, 0.7828], ["O", 0.8395, 0.8883, 0.3776], ["Ga", 0.4946, 0.6753, 0.3984], ["Ga", 0.2455, 0.809, 0.503], ["O", 0.7546, 0.0767, 0.556], ["O", 0.6226, 0.2342, 0.9242], ["O", 0.1655, 0.2367, 0.0889], ["Ga", 0.6972, 0.8238, 0.3531], ["Sr", 0.7486, 0.369, 0.0062], ["O", 0.0907, 0.4881, 0.7671], ["Ga", 0.009, 0.2285, 0.4957], ["Ga", 0.7536, 0.6039, 0.529], ["Ga", 0.2299, 0.5291, 0.6997], ["O", 0.8957, 0.2643, 0.1264], ["O", 0.9642, 0.6978, 0.7215], ["O", 0.0568, 0.5216, 0.327], ["O", 0.6857, 0.3119, 0.2225], ["Sr", 0.707, 0.7211, 0.0144], ["O", 0.2161, 0.0153, 0.0156], ["O", 0.1948, 0.7726, 0.6411], ["Ga", 0.0261, 0.2999, 0.0569], ["Ga", 0.9789, 0.7307, 0.8788], ["O", 0.149, 0.8939, 0.8017], ["Ga", 0.6745, 0.1376, 0.811], ["Ga", 0.8894, 0.0727, 0.6387], ["O", 0.8851, 0.5952, 0.9144], ["O", 0.4776, 0.9396, 0.6047], ["O", 0.7112, 0.5387, 0.132], ["Ga", 0.8364, 0.8067, 0.7007], ["O", 0.1779, 0.2121, 0.8394], ["O", 0.1771, 0.6856, 0.1612], ["O", 0.1764, 0.212, 0.4743], ["O", 0.2612, 0.3781, 0.6478], ["O", 0.6976, 0.8712, 0.6751], ["O", 0.4687, 0.587, 0.5274], ["O", 0.6824, 0.4661, 0.5594], ["O", 0.3605, 0.2697, 0.0043], ["Ga", 0.4182, 0.0165, 0.7361], ["Ga", 0.9362, 0.4541, 0.4084], ["Ga", 0.2003, 0.3612, 0.5098], ["Ga", 0.4712, 0.2326, 0.9025], ["O", 0.3265, 0.6285, 0.7529], ["O", 0.5347, 0.8558, 0.0501], ["O", 0.9597, 0.6453, 0.1566], ["O", 0.2425, 0.469, 0.1774], ["O", 0.3223, 0.8734, 0.2142], ["O", 0.6202, 0.9535, 0.4348], ["O", 0.3914, 0.1016, 0.8699], ["Ga", 0.2693, 0.7726, 0.787], ["Ga", 0.8234, 0.0345, 0.419], ["O", 0.6848, 0.2604, 0.6952], ["O", 0.9857, 0.0649, 0.9094], ["Ga", 0.4651, 0.9321, 0.4499], ["Ga", 0.0282, 0.4971, 0.908], ["Ga", 0.1725, 0.7342, 0.02], ["Ga", 0.2864, 0.3259, 0.1321], ["Sr", 0.9344, 0.8585, 0.1922], ["Ga", 0.6405, 0.9859, 0.0555], ["O", 0.5684, 0.7077, 0.8776], ["O", 0.1393, 0.5696, 0.5745]]}, "run_times": ["r²SCAN and HSE06 on the channel's crystal in our DFT code (8 atoms): 8 s on 16 vCPUs (Intel Xeon).", "melt, quench and vibrations of the glass with PET-MAD, 6 runs (120 atoms): 3,302 to 3,759 s each on 4 vCPUs (AMD EPYC).", "r²SCAN relaxation of the glass in our DFT code, 6 runs (120 atoms): 122 to 417 s each on 16 vCPUs (AMD EPYC, Intel Xeon).", "levels of the glass in our DFT code, once with HSE06 and twice with dielectric-dependent PBE0, 6 runs (120 atoms): 398 to 7,417 s each on 16 vCPUs (AMD EPYC, Intel Xeon).", "melt and quench of the insulator on the channel with PET-MAD, 10 runs (295 atoms): 1,034 to 2,156 s each on 16 vCPUs (AMD EPYC, Intel Xeon).", "r²SCAN relaxation of the stack in our DFT code, 10 runs (391 atoms): 227 to 566 s each on 16 vCPUs (AMD EPYC, Intel Xeon)."]}